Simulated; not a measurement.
{"formula": "Rb3Tl3CrBr8", "space_group": "C2/m", "property": "orbital make-up of the electronic states", "method": {"name": "r²SCAN+U+rVV10 (U = 1 eV on Cr), with Löwdin's projections of the states", "program": "our DFT code", "known_error": "In our tests on eleven compounds of Cr to Ni, VASP's U, which acts on other orbitals than our DFT code's, gave the d states 1 to 9 points more of the valence edge, in one made the lowest empty state another band's, and moved the d states' centre up by up to 0.4 eV and the anion's p down by up to 0.6 in the five where those were compared, while another choice of orbitals often changes a share by 10 to 60% of itself."}, "notes": ["Our DFT code projects the states on free atoms' orbitals, made orthogonal by Löwdin's method, and our own script averages over energy, so counts and shares are approximate.", "A shell's centre is the mean energy of the middle 80% of its filled states, over all its element's atoms, and its marks are the means around their 10% and 90% points. Its count includes its share of the bonds, so a formally empty shell has one too.", "Energies are from the valence-band top, and states are counted down to −17 eV. A shell may have gaps between its marks, so its centre is a mean and needn't be a level. Weight in a distant band can pull a mark far out, and the centre too.", "The U lowers the filled states of the shell that it acts on and raises the empty ones, so these figures depend on its size.", "The shares of the highest filled and the lowest empty state are means over any states that are degenerate with them. Those within 0.3 eV can differ, since a flatter band nearby can outweigh that state.", "The rest of the states lies in shells that aren't named, such as most elements' outer s, or in no orbital, as between the atoms. Most metals' empty p shells aren't projected on, so their neighbours' counts and shares take in part of that weight.", "These states are calculated without spin–orbit coupling, which would split Br 4p, Rb 4p and Tl 6p.", "The remaining notes are on the crystal's structure and ground state.", "In our tests on five chlorides and bromides, the gap in r²SCAN with a U was up to 1.5 eV too narrow.", "r²SCAN+U+rVV10 can choose the wrong magnetic order, or give one to a crystal that really has none.", "With a U, an order of the d orbitals can distort a crystal far more than it really does."], "caution": "The crystal's structure or ground state is in some doubt; see the notes after the results.", "structure": {"cell": {"a": 15.996, "b": 9.461, "c": 9.274, "beta": 123.96}, "sites": [["Rb", "2a", 0, 0, 0], ["Rb", "4f", 0.25, 0.25, 0.5], ["Tl", "2d", 0, 0.5, 0.5], ["Tl", "4e", 0.25, 0.25, 0], ["Cr", "2b", 0, 0.5, 0], ["Br", "4i", 0.2528, 0, 0.2489], ["Br", "4i", 0.2701, 0, 0.7764], ["Br", "8j", 0.0018, 0.3058, 0.8034]], "relaxed_in": "r²SCAN+U+rVV10 (U = 1 eV on Cr)", "starting_structure": "a calculated one from the Alexandria database"}, "values": {"filled_shells": {"Rb 4p": {"electrons_per_atom": 6.0, "centre_eV": -10.68, "lower_mark_eV": -10.9, "upper_mark_eV": -10.5}, "Tl 6s": {"electrons_per_atom": 2.0, "centre_eV": -4.44, "lower_mark_eV": -5.5, "upper_mark_eV": -1.2}, "Tl 6p": {"electrons_per_atom": 0.8, "centre_eV": null, "lower_mark_eV": null, "upper_mark_eV": -2.2}, "Cr 3d": {"electrons_per_atom": 4.6, "centre_eV": -1.77, "lower_mark_eV": -3.5, "upper_mark_eV": -0.3}, "Br 4p": {"electrons_per_atom": 5.6, "centre_eV": -2.57, "lower_mark_eV": -3.9, "upper_mark_eV": -1.6}}, "shares_within_0.3_eV_of_the_valence_band_top_percent": {"Cr 3d": 62, "Br 4p": 34, "Tl 6p": 1, "the rest": 4}, "shares_within_0.3_eV_of_the_conduction_band_bottom_percent": {"Cr 3d": 67, "Br 4p": 23, "Tl 6p": 5, "the rest": 6}, "shares_of_the_highest_filled_state_percent": {"Cr 3d": 60, "Br 4p": 36, "the rest": 3}, "shares_of_the_lowest_empty_state_percent": {"Cr 3d": 65, "Br 4p": 20, "Tl 6p": 8, "the rest": 7}, "other_spins_edge_below_the_valence_band_top_eV": 1.01, "other_spins_edge_above_the_conduction_band_bottom_eV": 1.3, "top_and_bottom_have_opposite_spins": false}, "ground_state": {"method": "r²SCAN+U+rVV10", "program": "our DFT code", "energy_above_hull_meV_per_atom": 59, "magnetic_order": "ferromagnetic", "kind_of_order_is_decided_in_this_method": false}, "notes_on_the_results": {"notes": ["Part of Tl 6p lies far down, among the s bands, which pull its lower mark down to −14.9 eV, and can pull its centre too, which comes out at −4.72 eV, so neither is given as a value.", "The highest energy at which Rb 4p holds most of the states is −10.48 eV, and the next band begins 4.85 eV above that.", "The remaining notes are on the crystal's structure and ground state.", "The crystal's relaxation began in space group R-3m with 15 atoms in the primitive cell, and didn't keep that symmetry.", "The magnetic order is undecided, since the lowest states are too close to rank with confidence. The spins lie 9.3 Å or more apart and hardly couple, so they would be paramagnetic at all but the lowest temperatures.", "The gap depends on the order: in r²SCAN+U+rVV10 and on the same k-points, another state, with opposed spins and no net moment, has a gap that is 0.08 eV wider.", "The electrons with a U may settle in several states, and this is the lowest that a search found in this cell."]}, "run_times": {"this_property": ["Our DFT code, r²SCAN+U+rVV10 single point with density of states (15 atoms, 4×4×4 k-mesh, 8×8×8 k-mesh for the density of states, spin-polarised): 3.6 min on 16 vCPUs (Intel Xeon)."]}}